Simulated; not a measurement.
{"material": "amorphous C₄₆Si₂₃H₁₇N₁₄ at 1.939 g/cm³", "family": "covalent amorphous films", "design": {"base": "C", "second": "H", "second_percent": 17, "third": "N", "third_percent": 14, "fourth": "Si", "fourth_percent": 23, "packing": 70}, "nominal_atomic_percent": {"C": 46.0, "H": 17.0, "N": 14.0, "Si": 23.0}, "method": "One cell of this glass, which learned potentials quenched from the melt and DFT then relaxed. One cell's values scatter about the glass's. Springs hindered gas molecules from forming while it was hot, and where there is Si they also hinder any O from bonding to C or H. The density is an input. So fast a quench leaves far more dangling bonds than a real film has, and the composition may really crystallise or unmix. VASP then calculated the cells in r²SCAN+rVV10 at one k-point, without spin. A cell counts as relaxed if no force is over 0.15 eV/Å. A learned potential proposes how the ions follow a strain or a field, and directions in which it slides are pinned. That can leave one cell's modulus a fifth too high. The moduli are Voigt's averages, an upper bound. Neighbours are counted within 0.4 Å of the sum of their covalent radii but not across four-membered rings, and their means are over the atoms other than hydrogen. The mean bond length averages each kind of bond's median, and leaves out bonds to hydrogen. The formation energy is from the elements' crystals and molecules, whose runs had their own cutoff and k-meshes, with no correction. The electrons' responses are plain r²SCAN's. The spectrum is of independent electrons on a finer mesh, with the empty bands raised by HSE06's shift. The index is at 633 nm, from ε∞ in a finite field, with that spectrum's dispersion. A defect's absorption can pull a cell's index below √ε∞.", "check_against_measurements": {"summary": "Against measurements on deposited films, at their measured densities, this method's mean error, and its root-mean-square error in a change, were: Young's modulus 15% high and 31% (9 cases, and 4 with no value); index 31% high and 76% (10 cases, and 7 with no value); dielectric constant κ 4% low and 23% (13 cases, and 1 with no value). Over amorphous materials of all sorts, they were 1% high and 2% for 50 bond lengths, and 1% high and 13% for 53 coordination numbers. The index did no better than predicting no change. No formation energy or thermal conductivity was compared.", "properties": {"Young's modulus": {"bar": "missed, with an error in a change of 31%, against a bar of 22% and 143% for predicting no change", "least_change_taken_as_resolved": "37%"}, "dielectric constant κ": {"bar": "missed, with an error in a change of 23%, against a bar of 15% and 40% for predicting no change", "least_change_taken_as_resolved": "27%"}, "mean bond length": {"bar": "missed, with an error in a change of 2.7% among films, against a bar of 2% and 22% for predicting no change", "least_change_taken_as_resolved": "4%"}, "mean coordination number": {"bar": "missed, with an error in a change of 13% (15% among films), against a bar of 10% and 69% for predicting no change", "least_change_taken_as_resolved": "17%"}}, "failed": {"refractive index": "an error in a change of 76%, against a bar of 3.5% and 18% for predicting no change"}}, "atoms_in_the_cell": {"C": 52, "H": 18, "N": 16, "Si": 26}, "density_g_per_cm3": 1.939, "youngs_modulus_gpa": 105.408, "mean_coordination": 3.255, "mean_bond_length_angstrom": 1.708, "formation_energy_ev_per_atom": 0.127, "pressure_gpa": -2.094, "bulk_modulus_gpa": 70.699, "shear_modulus_gpa": 42.113, "hse06_gap_between_levels_at_gamma_ev": 0.303, "failures": ["It gave no response to a field. Its Born charges missed their sum rule by over 0.1 e an atom, as a stalled run's can, and it is left out."], "structure_from_the_learned_potential": {"cubic_cell_side_angstrom": 11.1, "positions_angstrom": {"C": [[5.979, 6.447, 6.856], [7.266, 0.593, 3.674], [8.736, 9.398, 8.875], [0.704, 6.843, 5.613], [1.948, 10.574, 0.319], [10.688, 5.319, 2.945], [7.919, 2.675, 2.585], [9.158, 5.329, 8.102], [7.377, 1.949, 3.701], [9.876, 5.097, 0.651], [4.137, 3.804, 6.004], [8.124, 3.228, 0.364], [9.702, 4.389, 3.399], [1.086, 1.957, 0.903], [2.06, 10.087, 7.951], [3.027, 7.73, 5.383], [1.59, 3.277, 6.206], [10.463, 6.981, 6.334], [9.821, 5.486, 10.424], [5.043, 3.777, 4.831], [0.683, 6.822, 1.346], [10.272, 8.556, 6.469], [6.725, 6.067, 3.244], [2.321, 9.189, 0.375], [9.572, 10.839, 1.057], [10.753, 5.716, 1.606], [9.42, 6.334, 5.482], [6.579, 10.143, 1.083], [8.906, 5.04, 9.457], [6.404, 5.836, 7.925], [8.47, 7.135, 4.885], [2.798, 3.536, 6.068], [9.039, 4.026, 1.089], [0.755, 7.81, 2.607], [6.854, 10.569, 10.837], [9.605, 9.094, 9.685], [6.027, 10.9, 9.776], [5.369, 9.554, 1.398], [7.464, 2.415, 1.305], [7.622, 6.638, 3.951], [10.073, 9.556, 0.807], [3.1, 3.091, 0.014], [9.306, 0.811, 7.448], [9.016, 9.456, 3.493], [5.564, 6.89, 5.724], [8.933, 3.698, 2.479], [10.133, 1.627, 7.05], [2.346, 1.942, 0.302], [10.408, 8.821, 10.772], [2.948, 0.551, 0.064], [10.369, 6.177, 7.714], [1.76, 7.748, 5.945]], "H": [[10.595, 6.151, 10.083], [3.721, 0.435, 0.865], [1.02, 0.398, 5.963], [3.332, 4.817, 8.061], [2.65, 4.014, 0.384], [1.653, 6.276, 1.336], [10.529, 6.911, 8.495], [6.665, 1.725, 1.081], [11.021, 2.019, 4.665], [4.638, 4.055, 6.932], [4.517, 3.361, 3.963], [0.152, 5.527, 7.769], [0.63, 2.918, 1.11], [9.775, 8.741, 7.419], [6.775, 5.827, 2.187], [4.804, 9.106, 7.121], [7.894, 10.821, 10.643], [2.132, 1.357, 3.894]], "N": [[4.673, 1.931, 8.942], [4.485, 7.161, 10.191], [3.696, 5.041, 8.992], [1.315, 10.64, 5.503], [5.802, 4.366, 10.256], [6.229, 1.4, 6.193], [7.769, 3.978, 5.764], [1.53, 7.051, 9.626], [2.993, 10.099, 3.128], [5.32, 9.709, 4.64], [0.485, 10.692, 2.784], [7.663, 9.985, 6.152], [2.938, 10.636, 8.508], [7.202, 3.079, 8.332], [6.641, 0.179, 8.549], [3.755, 7.785, 2.662]], "Si": [[7.682, 4.474, 7.395], [6.529, 10.936, 5.213], [4.38, 3.359, 9.911], [0.946, 9.289, 6.489], [4.567, 9.362, 3.082], [3.235, 6.608, 3.88], [1.776, 11.04, 3.869], [8.837, 8.999, 5.233], [0.902, 7.915, 10.927], [3.01, 6.491, 9.663], [4.261, 8.912, 11.021], [6.637, 2.789, 5.167], [8.089, 10.572, 2.375], [5.368, 5.777, 9.403], [5.248, 5.619, 4.373], [10.585, 9.244, 2.625], [0.843, 6.362, 3.866], [4.654, 8.517, 5.776], [9.376, 4.46, 5.209], [8.053, 10.593, 7.748], [4.172, 0.309, 9.674], [7.474, 3.822, 9.907], [6.157, 1.725, 7.924], [10.973, 2.822, 5.917], [0.382, 0.331, 1.21], [2.344, 8.739, 2.286]]}}, "structure_relaxed_by_dft": {"cubic_cell_side_angstrom": 11.1, "positions_angstrom": {"C": [[5.959, 6.388, 6.81], [7.253, 0.582, 3.69], [8.78, 9.343, 8.844], [0.692, 6.824, 5.591], [1.945, 10.606, 0.391], [10.677, 5.338, 2.918], [7.905, 2.673, 2.566], [9.156, 5.343, 8.109], [7.397, 1.938, 3.704], [9.804, 5.169, 0.642], [4.136, 3.812, 5.976], [8.043, 3.285, 0.344], [9.693, 4.389, 3.368], [1.114, 2.016, 0.94], [2.005, 10.09, 7.991], [3.019, 7.719, 5.362], [1.623, 3.127, 6.186], [10.458, 6.922, 6.327], [9.715, 5.63, 10.442], [5.046, 3.695, 4.799], [0.663, 6.853, 1.327], [10.24, 8.488, 6.473], [6.673, 6.042, 3.242], [2.324, 9.218, 0.414], [9.605, 10.889, 1.227], [10.706, 5.762, 1.592], [9.406, 6.281, 5.48], [6.632, 10.111, 1.098], [8.843, 5.14, 9.449], [6.383, 5.828, 7.908], [8.403, 7.077, 4.948], [2.816, 3.466, 6.053], [8.989, 4.064, 1.058], [0.724, 7.88, 2.558], [6.99, 10.526, 10.861], [9.635, 9.098, 9.688], [6.194, 10.907, 9.811], [5.397, 9.567, 1.403], [7.411, 2.436, 1.291], [7.547, 6.592, 4.001], [10.023, 9.737, 0.714], [3.211, 3.064, 0.134], [9.384, 0.749, 7.394], [8.999, 9.407, 3.519], [5.502, 6.811, 5.688], [8.915, 3.705, 2.445], [10.167, 1.596, 6.976], [2.377, 1.95, 0.364], [10.423, 8.918, 10.814], [2.966, 0.545, 0.153], [10.423, 6.059, 7.663], [1.745, 7.731, 5.93]], "H": [[10.426, 6.379, 10.127], [3.74, 0.426, 0.953], [1.269, 0.39, 6.065], [3.156, 4.928, 7.923], [2.933, 4.011, 0.597], [1.63, 6.297, 1.368], [10.825, 6.68, 8.458], [6.605, 1.742, 1.078], [11.003, 2.005, 4.559], [4.609, 4.172, 6.887], [4.538, 3.206, 3.955], [0.087, 5.277, 7.524], [0.678, 2.984, 1.168], [9.752, 8.661, 7.431], [6.738, 5.81, 2.183], [4.832, 9.015, 7.147], [8.046, 10.703, 10.678], [2.206, 1.376, 3.99]], "N": [[4.75, 1.783, 9.027], [4.395, 7.316, 10.124], [3.54, 5.501, 8.662], [1.357, 10.619, 5.537], [5.669, 4.402, 10.165], [6.242, 1.37, 6.218], [7.782, 3.939, 5.773], [1.407, 7.38, 9.485], [3.01, 10.117, 3.129], [5.33, 9.679, 4.653], [0.486, 10.76, 2.866], [7.668, 9.959, 6.151], [2.929, 10.607, 8.501], [7.184, 3.099, 8.339], [6.781, 0.187, 8.576], [3.759, 7.79, 2.656]], "Si": [[7.665, 4.494, 7.39], [6.521, 10.913, 5.226], [4.532, 3.096, 10.097], [0.912, 9.262, 6.508], [4.584, 9.357, 3.082], [3.203, 6.615, 3.849], [1.828, 11.056, 3.923], [8.79, 8.912, 5.251], [0.911, 8.003, 10.953], [2.908, 6.847, 9.395], [4.214, 8.966, 10.972], [6.641, 2.757, 5.173], [8.048, 10.534, 2.449], [5.151, 5.799, 9.281], [5.165, 5.535, 4.337], [10.589, 9.314, 2.76], [0.835, 6.397, 3.839], [4.642, 8.473, 5.776], [9.379, 4.409, 5.185], [8.114, 10.564, 7.719], [4.258, 0.055, 9.779], [7.401, 3.903, 9.895], [6.192, 1.695, 7.955], [11.003, 2.767, 5.842], [0.445, 0.393, 1.287], [2.362, 8.756, 2.272]]}}, "run_times": ["melt and quenches on learned NEPs in LAMMPS, and an anneal on PET-MAD-S 1.6, 6 runs (112 to 117 atoms): 3,114 to 5,223 s each on 4 vCPUs (AMD EPYC, Intel Xeon).", "r²SCAN+rVV10 relaxation in VASP, 6 runs (112 to 117 atoms): 473 to 1,758 s each on 16 vCPUs (AMD EPYC, Intel Xeon).", "r²SCAN response to a field in VASP, with no result, 3 runs: 85 to 118 s each on 16 vCPUs (AMD EPYC).", "r²SCAN+rVV10 elastic constants in VASP, 6 runs (112 to 117 atoms): 1,174 to 3,823 s each on 16 vCPUs (AMD EPYC).", "HSE06 levels in VASP, 4 runs (112 to 116 atoms): 110 to 753 s each on 16 vCPUs (AMD EPYC, Intel Xeon).", "r²SCAN optical spectrum in VASP, 4 runs (112 to 116 atoms): 414 to 563 s each on 16 vCPUs (AMD EPYC, Intel Xeon).", "r²SCAN response to a field in VASP (112 atoms): 1,799 s on 16 vCPUs (AMD EPYC).", "a step, with no result: 9,985 s on 16 vCPUs (AMD EPYC)."]}